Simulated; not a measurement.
{"formula": "Yb3SnO", "space_group": "Pm-3m", "property": "relaxed structure and formation energy", "method": {"name": "r²SCAN", "program": "our DFT code", "known_error": "On compounds other than oxides and halides in our tests, it missed measured formation enthalpies by 0.06 eV per atom and volumes by 1.6% on average."}, "notes": ["A learned potential took the relaxation's first steps, and DFT finished it. No distortion of lower symmetry was looked for, except any that an order of spins or orbitals brings, so the crystal may be unstable against one.", "The hull is built from a list of measured and predicted phases of these elements, in the same method. Most of those were relaxed by a learned potential and then loosely by DFT, which in a few left the potential's cell as it was.", "The states at the Fermi level are averaged over about 0.1 eV.", "The formation energy is relative to fcc Yb, grey Sn and O₂ molecules.", "Our list of phases has no other structure of this formula, so none was compared.", "r²SCAN binds trivalent Yb too weakly, by about 0.6 eV for each Yb atom beyond its usual error, and divalent YbCl₂ by 0.4, in our tests against measurement."], "caution": "Some of these results are doubtful; see the notes after them.", "values": {"formation_energy_eV_per_atom": -1.777, "energy_above_hull_meV_per_atom": 0, "cohesive_energy_eV_per_atom": 4.21, "band_gap_eV": 0.0, "states_at_fermi_level_per_eV_per_atom": 0.39, "unenhanced_sommerfeld_coefficient_mJ_per_K2_per_mol_of_atoms": 0.92, "density_g_per_cm3": 10.08, "volume_Å3_per_atom": 21.55, "magnetic_order": "none", "formation_energy_with_spin_orbit_eV_per_atom": -1.761, "band_gap_with_spin_orbit_eV": 0.0, "states_at_fermi_level_with_spin_orbit_per_eV_per_atom": null, "dimensions_of_bonding": 3, "is_polar": false, "nearest_neighbours_Å": {"Yb–O": 2.38, "Yb–Sn": 3.36}, "neighbours": {"Yb": "2 O at 2.38 Å (180° apart), 8 Yb at 3.36 Å and 4 Sn at 3.36 Å", "Sn": "12 Yb at 3.36 Å [cuboctahedron]", "O": "6 Yb at 2.38 Å [OYb₆ octahedron]"}, "lowest_mixture_of_other_formulas": [{"formula": "Yb2Sn", "space_group": "P6_3/mmc", "share_of_atoms": 0.6, "formation_energy_eV_per_atom": -0.73, "structure_is_from": "the Materials Project"}, {"formula": "YbO", "space_group": "Fm-3m", "share_of_atoms": 0.4, "formation_energy_eV_per_atom": -3.176, "structure_is_from": "the Materials Project"}], "energy_above_that_mixture_meV_per_atom": -69}, "measured": ["Measured at an unlisted temperature: a = 4.837 Å (Velden and Jansen, Zeitschrift für anorganische und allgemeine Chemie 630, 234, 2004; COD 1535981). The relaxed volume is 4.8% smaller.", "Measured: volume 22.63 Å³/atom (diffraction)."], "structure": {"cell": {"a": 4.758}, "sites": [["Yb", "3c", 0, 0.5, 0.5], ["Sn", "1a", 0, 0, 0], ["O", "1b", 0.5, 0.5, 0.5]], "relaxed_in": "r²SCAN", "before_relaxation": {"source": "a measured one from the Crystallography Open Database", "space_group": "Pm-3m", "cell": {"a": 4.837}, "sites": [["Yb", "3c", 0, 0.5, 0.5], ["Sn", "1a", 0, 0, 0], ["O", "1b", 0.5, 0.5, 0.5]]}}, "notes_on_the_results": {"notes": ["The values with spin–orbit coupling rest on a further run, with no atom moved. All the others leave it out. In our tests on six compounds, our DFT code and VASP differed by 0.01 eV per atom on average in the coupling's effect on the formation energy. The states vary steeply with energy near the Fermi level, so their average can be far from the density at that level itself.", "The relaxed crystal is itself among the listed phases, one from the Materials Project, and the Materials Project or the COD lists a sample in its space group.", "No lower state came from starting with parallel spins.", "It has no gap, as the valence and conduction bands overlap, by at least 0.25 eV. r²SCAN puts ytterbium's filled 4f states too high, which often closes a gap. In that functional the crystal's electrons nearly fill whole bands, so the real one may well be a semiconductor."]}, "run_times": {"relaxation_and_ground_state": ["Our DFT code, r²SCAN single point, 5 runs (5 atoms): from 5 s (500 k-points, light settings) to 23 s (500 k-points, spin-polarised, light settings) on 4 vCPUs (AMD EPYC), summing to 57 s.", "Our DFT code, r²SCAN relaxation (5 atoms, 500 k-points, 4 steps): 24 s on 4 vCPUs (AMD EPYC).", "Our DFT code, r²SCAN single point with band energies (5 atoms, 500 k-points, bands at 85 k-points): 10 s on 4 vCPUs (AMD EPYC).", "Our DFT code, r²SCAN single point with density of states (5 atoms, 256 k-points, 2,048-point k-mesh for the density of states): 7 s on 4 vCPUs (AMD EPYC).", "Our DFT code, r²SCAN+SOC single point with density of states (5 atoms, 256 k-points, 2,048-point k-mesh for the density of states): 17 s on 16 vCPUs (AMD EPYC).", "Together these used 11 vCPU-minutes."]}}